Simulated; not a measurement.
{"formula": "Ba3Au2Sn7", "space_group": "Cmmm", "property": "Mössbauer parameters", "of": {"nucleus": "197Au"}, "method": {"name": "r²SCAN", "program": "dft", "known_error": "Those of linear gold(I) were 11 to 38% too small, and those of square-planar gold(III) up to 1.9 mm/s off, most of all where the measured one is near zero."}, "notes": ["Spin–orbit coupling is left out, which can move the gradients at and beside Au and Sn. In our tests it moved some heavy elements' by next to nothing, and Bi's in Bi₂Se₃ by over half.", "The line was fitted to shifts from −1.47 to +2.45 mm/s, so one outside that range may be further off."], "structure": {"cell": {"a": 4.879, "b": 29.611, "c": 4.977}, "sites": [["Ba", "2a", 0, 0, 0], ["Ba", "4j", 0, 0.3195, 0.5], ["Au", "4i", 0, 0.1313, 0], ["Sn", "2c", 0.5, 0, 0.5], ["Sn", "4i", 0, 0.2233, 0], ["Sn", "4i", 0, 0.4155, 0], ["Sn", "4j", 0, 0.0841, 0.5]], "relaxed_in": "r²SCAN", "starting_structure": "a calculated one from the Alexandria database"}, "values": {"sites": {"Au": {"isomer_shift_mm_per_s": null, "quadrupole_splitting_mm_per_s": 0.33, "Vzz_1e21_V_per_m2": 3.05, "asymmetry": 0.3, "Vzz_axis": "along c"}}}, "ground_state": {"method": "r²SCAN", "program": "dft", "energy_above_hull_meV_per_atom": 83, "magnetic_order": "none"}, "notes_on_the_results": {"notes": ["The parameters are for atoms at rest. Velocities are for the γ ray of 77.3 keV. The splitting has the sign of eQVzz, for the ground level's tabulated quadrupole moment Q of +547 mb (Stone, IAEA, INDC(NDS)-0833, 2021).", "At Au the isomer shift comes out as +2.67 mm/s.", "At Au, a coarser mesh of k-points changes the quadrupole splitting by 0.04 mm/s.", "By Löwdin's projections in the DFT code, Au's d orbitals hold 9.61 electrons, and dxy + dx²−y² − (dxz + dyz)/2 − dz² is +0.01, with z along the axis of Vzz. These counts move charge from anions to cations, so they compare only between sites with like neighbours, and to about 0.03 electron. A positive imbalance makes Vzz more positive, but uneven p orbitals, which aren't counted, often outweigh it.", "The isomer shift is against a source in Pt, from the density at the nucleus by a straight line that is fitted to the measured shifts of 12 sites. It misses those by nearly a fifth of their range, so the shift isn't given as a value."]}, "run_times": {"this_property": ["r²SCAN single point with electric field gradients (12 atoms, 640 k-points): 2.5 min on 4 vCPUs (Intel Xeon).", "r²SCAN single point with electric field gradients on a coarser k-mesh as a check (12 atoms, 240 k-points): 28 s on 4 vCPUs (Intel Xeon).", "r²SCAN single point (12 atoms, 240 k-points): 28 s on 16 vCPUs (Intel Xeon).", "Together these used 20 vCPU-minutes."]}}